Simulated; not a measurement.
{"formula": "CuMn(PO4)2", "space_group": "P2_1/m", "property": "magnetic ground state among collinear orders", "method": {"name": "r²SCAN+U (U = 1.7 eV on Mn)", "program": "dft", "known_error": "On oxides and halides with a U in our tests, it told rightly whether a magnet has a net moment or is an antiferromagnet in 158 of 184, missed measured ordered moments by 0.3 μB on average, and gave an order to 10 of 11 that really have none. Its competing phases and elements may have used one too. Put on one zero, their energies agreed within 0.13 meV per atom in nine of ten, but about one magnetic run in fifty ended in another state."}, "notes": ["The moments are spins alone, and a site's is that within a sphere whose radius is about 0.4 of its atom's shortest bond.", "The polarisation is averaged over about 0.1 eV.", "r²SCAN binds monovalent Cu in oxides too weakly against divalent Cu and the metal, by about 0.1 eV for each Cu atom in our test against measurement. So it makes Cu₂O unstable against CuO and Cu, though the real one is stable."], "caution": "Some of these results are doubtful; see the notes after them.", "values": {"magnetic_order": "ferromagnetic", "kind_of_order_is_decided_in_this_method": false, "net_moment_μB_per_formula_unit": 4.0, "magnetisation_T": 0.32, "site_moments_μB": {"Cu": 0.14, "Mn": 3.27}, "spin_polarisation_at_fermi_level_percent": 96, "whole_band_gap_of_the_insulating_spin_eV": 0.56, "list_of_orders": [{"order": "spins opposed in all of the Mn–Mn pairs at 4.96 Å, none at 5.08 Å and all at 6.60 Å", "energy_meV_per_magnetic_atom": -1.3}, {"order": "spins opposed in none of the Mn–Mn pairs at 4.96 Å, all at 5.08 Å and none at 6.60 Å", "energy_meV_per_magnetic_atom": -0.7}, {"order": "parallel spins", "energy_meV_per_magnetic_atom": 0}, {"order": "spins opposed in all of the Mn–Mn pairs at 4.96 Å, none at 5.08 Å and none at 6.60 Å", "energy_meV_per_magnetic_atom": 0.9}]}, "structure": {"cell": {"a": 4.964, "b": 5.946, "c": 9.892, "beta": 93.66}, "sites": [["Cu", "2e", 0.1397, 0.25, 0.1922], ["Mn", "2e", 0.4255, 0.25, 0.7024], ["P", "2e", 0.5922, 0.25, 0.3975], ["P", "2e", 0.9457, 0.25, 0.8899], ["O", "2e", 0.2443, 0.25, 0.866], ["O", "2e", 0.2831, 0.25, 0.3657], ["O", "2e", 0.635, 0.25, 0.5521], ["O", "2e", 0.9068, 0.25, 0.0423], ["O", "4f", 0.219, 0.5547, 0.1802], ["O", "4f", 0.2757, 0.544, 0.6643]], "relaxed_in": "r²SCAN+U (U = 1.7 eV on Mn)", "starting_structure": "a calculated one from the Materials Project"}, "ground_state": {"method": "r²SCAN+U", "program": "dft", "energy_above_hull_meV_per_atom": 52}, "notes_on_the_results": {"notes": ["By their coarse meshes of k-points, the list's energies can be several meV off.", "The magnetic order is undecided, since the lowest states are too close to rank with confidence. One of them has opposed spins and no net moment, and the values are for another.", "No state is clearly lower than this one, of those found from 12 collinear starts. The list's distances and energies, per Mn, are from rougher runs with fewer k-points, on the structure relaxed from parallel spins. With the two compared states relaxed and with the full k-points, the lowest of them lies 1.0 meV per Mn below this state, which is too little to count. The gap depends on the order: in r²SCAN+U and on the same k-points, another state, with opposed spins and no net moment, has a gap of 0.26 eV. The list leaves out further states, from +1.6 up.", "The electrons with a U may settle in several states, and this is the lowest that a search found in this cell.", "It is a half-metal, with its gap in the minority spin.", "The crystal comes out as a metal with its U, which suits insulators: a U favours moments, and an order of charges or orbitals that would open a gap can be missed."]}}